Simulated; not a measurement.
{"series": "HBr splitting across the bonds of borophosphosilicate glass with three B and two P to 14 Si", "what_changes": "the bond", "about": "These values are gathered from the members' own records, and the series may have further members that aren't given here. A pair of members is compared in the methods that have both. The methods disagree on it if two put it in opposite orders, each by more than any stated margin, and it's otherwise too close to tell if one is within that margin. Signs are counted likewise. A percentage is null where the mean size is within the margin. Agreement between methods doesn't show that they're right.", "quantities": [{"quantity": "the lowest top over the free gas, in eV", "methods_and_checks": ["Plane-wave PAW DFT in VASP 6.6.1, at Γ, in periodic amorphous cells with no surface, which a learned potential quenched or annealed and DFT relaxed. The learned potential PET-MAD searched the bonds, and r²SCAN+rVV10 repeated a few. The other methods are single points at its structures. A molecule H–Y splits across a bond M–X, to give M–Y and X–H. It reacts, with no second one to help it, and energies have no zero-point term. A top is a path's highest saddle, and its barrier counts from the lowest minimum found before it, inside the film. A lowest value is among the few bonds that DFT repeated, and a typical one is a mean over about three near the potential's median. Energies over the free gas include the strain of making room in a cell of fixed volume, which a surface would spare, and which can outweigh the bonds' own energies in a dense film or for a large molecule. At a metal, Y usually ends among several cations, of which M is only one and needn't be the nearest, so a film's different bonds can give much the same products. In a silicate X may have no second Si, so that the reaction there cuts no bridge between two Si. These reactions missed our thin check against measurements: the lowest energies of reaction were about 1.1 eV (530%) too low, the measured ones lay between our lowest and typical ones, and one of three orders was wrong. In small molecules all four functionals put such tops about 0.2 eV (15%) under CCSD(T)'s, so their agreement doesn't bound the error. A typical value is also unsure by about 0.2 eV (11 to 27%), from the choice of bonds. In films with a metal, a harder search moved values by up to 0.4 eV (about half their size), and a large molecule's typical ones by far more."], "members": [{"member": "B–O", "note": "M and X stay bonded.", "r²SCAN+rVV10": 0.64, "r²SCAN": 0.96, "rev-vdW-DF2": 0.7, "PBE0-D3(BJ)": 0.69}, {"member": "P–O", "note": "With the gas taken from the path's start, the film relaxes to a form 0.14 eV over its first, so energies over the bare film may be too high by as much, and the barrier off by as much. The path's stretches weren't all joined by saddles' own descents, so it may have a further hump.", "r²SCAN+rVV10": 0.63, "r²SCAN": 0.96, "rev-vdW-DF2": 0.63, "PBE0-D3(BJ)": 0.56}, {"member": "Si–O", "note": "The path's own end is only 0.05 eV under its top, so the way on to the products' lowest form may pass higher.", "r²SCAN+rVV10": 0.71, "r²SCAN": 1.06, "rev-vdW-DF2": 0.65, "PBE0-D3(BJ)": 0.69}], "agreement": {"margin": 0.1, "all methods": {"on_each_member's_sign": {"agree": 3, "disagree": 0}, "on_each_pair's_order": {"agree": 0, "disagree": 0, "too_close_to_tell": 3}}, "r²SCAN against r²SCAN+rVV10": {"on_each_member's_sign": {"agree": 3, "disagree": 0}, "on_each_pair's_order": {"agree": 0, "disagree": 0, "too_close_to_tell": 3}, "mean_difference": 0.333, "mean_absolute_difference_as_percent_of_the_mean_size": 50.5, "mean_absolute_difference_in_changes_between_members_as_percent_of_their_mean_size": null}, "rev-vdW-DF2 against r²SCAN+rVV10": {"on_each_member's_sign": {"agree": 3, "disagree": 0}, "on_each_pair's_order": {"agree": 0, "disagree": 0, "too_close_to_tell": 3}, "mean_difference": 0.0, "mean_absolute_difference_as_percent_of_the_mean_size": 6.1, "mean_absolute_difference_in_changes_between_members_as_percent_of_their_mean_size": null}, "PBE0-D3(BJ) against r²SCAN+rVV10": {"on_each_member's_sign": {"agree": 3, "disagree": 0}, "on_each_pair's_order": {"agree": 0, "disagree": 0, "too_close_to_tell": 3}, "mean_difference": -0.0133, "mean_absolute_difference_as_percent_of_the_mean_size": 7.1, "mean_absolute_difference_in_changes_between_members_as_percent_of_their_mean_size": null}}}, {"quantity": "the barrier at the bond with the lowest top, in eV", "methods_and_checks": ["Plane-wave PAW DFT in VASP 6.6.1, at Γ, in periodic amorphous cells with no surface, which a learned potential quenched or annealed and DFT relaxed. The learned potential PET-MAD searched the bonds, and r²SCAN+rVV10 repeated a few. The other methods are single points at its structures. A molecule H–Y splits across a bond M–X, to give M–Y and X–H. It reacts, with no second one to help it, and energies have no zero-point term. A top is a path's highest saddle, and its barrier counts from the lowest minimum found before it, inside the film. A lowest value is among the few bonds that DFT repeated, and a typical one is a mean over about three near the potential's median. Energies over the free gas include the strain of making room in a cell of fixed volume, which a surface would spare, and which can outweigh the bonds' own energies in a dense film or for a large molecule. At a metal, Y usually ends among several cations, of which M is only one and needn't be the nearest, so a film's different bonds can give much the same products. In a silicate X may have no second Si, so that the reaction there cuts no bridge between two Si. These reactions missed our thin check against measurements: the lowest energies of reaction were about 1.1 eV (530%) too low, the measured ones lay between our lowest and typical ones, and one of three orders was wrong. In small molecules all four functionals put such tops about 0.2 eV (15%) under CCSD(T)'s, so their agreement doesn't bound the error. A typical value is also unsure by about 0.2 eV (11 to 27%), from the choice of bonds. In films with a metal, a harder search moved values by up to 0.4 eV (about half their size), and a large molecule's typical ones by far more."], "members": [{"member": "B–O", "note": "M and X stay bonded.", "r²SCAN+rVV10": 1.18, "r²SCAN": 1.19, "rev-vdW-DF2": 1.14, "PBE0-D3(BJ)": 1.21}, {"member": "P–O", "note": "It counts from a minimum at which the reaction has already begun. With the gas taken from the path's start, the film relaxes to a form 0.14 eV over its first, so energies over the bare film may be too high by as much, and the barrier off by as much. The path's stretches weren't all joined by saddles' own descents, so it may have a further hump.", "r²SCAN+rVV10": 1.0, "r²SCAN": 1.0, "rev-vdW-DF2": 0.76, "PBE0-D3(BJ)": 0.93}, {"member": "Si–O", "note": "The path's own end is only 0.05 eV under its top, so the way on to the products' lowest form may pass higher.", "r²SCAN+rVV10": 1.05, "r²SCAN": 1.05, "rev-vdW-DF2": 0.88, "PBE0-D3(BJ)": 1.01}], "agreement": {"margin": 0.1, "all methods": {"on_each_member's_sign": {"agree": 3, "disagree": 0}, "on_each_pair's_order": {"agree": 2, "disagree": 0, "too_close_to_tell": 1}}, "r²SCAN against r²SCAN+rVV10": {"on_each_member's_sign": {"agree": 3, "disagree": 0}, "on_each_pair's_order": {"agree": 2, "disagree": 0, "too_close_to_tell": 1}, "mean_difference": 0.00333, "mean_absolute_difference_as_percent_of_the_mean_size": 0.3, "mean_absolute_difference_in_changes_between_members_as_percent_of_their_mean_size": 5.6}, "rev-vdW-DF2 against r²SCAN+rVV10": {"on_each_member's_sign": {"agree": 3, "disagree": 0}, "on_each_pair's_order": {"agree": 2, "disagree": 0, "too_close_to_tell": 1}, "mean_difference": -0.15, "mean_absolute_difference_as_percent_of_the_mean_size": 13.9, "mean_absolute_difference_in_changes_between_members_as_percent_of_their_mean_size": 111.1}, "PBE0-D3(BJ) against r²SCAN+rVV10": {"on_each_member's_sign": {"agree": 3, "disagree": 0}, "on_each_pair's_order": {"agree": 2, "disagree": 0, "too_close_to_tell": 1}, "mean_difference": -0.0267, "mean_absolute_difference_as_percent_of_the_mean_size": 4.3, "mean_absolute_difference_in_changes_between_members_as_percent_of_their_mean_size": 55.6}}}, {"quantity": "the lowest energy of reaction, in eV", "methods_and_checks": ["Plane-wave PAW DFT in VASP 6.6.1, at Γ, in periodic amorphous cells with no surface, which a learned potential quenched or annealed and DFT relaxed. The learned potential PET-MAD searched the bonds, and r²SCAN+rVV10 repeated a few. The other methods are single points at its structures. A molecule H–Y splits across a bond M–X, to give M–Y and X–H. It reacts, with no second one to help it, and energies have no zero-point term. A top is a path's highest saddle, and its barrier counts from the lowest minimum found before it, inside the film. A lowest value is among the few bonds that DFT repeated, and a typical one is a mean over about three near the potential's median. Energies over the free gas include the strain of making room in a cell of fixed volume, which a surface would spare, and which can outweigh the bonds' own energies in a dense film or for a large molecule. At a metal, Y usually ends among several cations, of which M is only one and needn't be the nearest, so a film's different bonds can give much the same products. In a silicate X may have no second Si, so that the reaction there cuts no bridge between two Si. These reactions missed our thin check against measurements: the lowest energies of reaction were about 1.1 eV (530%) too low, the measured ones lay between our lowest and typical ones, and one of three orders was wrong. In small molecules all four functionals put such tops about 0.2 eV (15%) under CCSD(T)'s, so their agreement doesn't bound the error. A typical value is also unsure by about 0.2 eV (11 to 27%), from the choice of bonds. In films with a metal, a harder search moved values by up to 0.4 eV (about half their size), and a large molecule's typical ones by far more."], "members": [{"member": "B–O", "note": "M and X stay bonded.", "r²SCAN+rVV10": -0.33, "r²SCAN": 0.03, "rev-vdW-DF2": -0.21, "PBE0-D3(BJ)": -0.36}, {"member": "P–O", "r²SCAN+rVV10": -0.06, "r²SCAN": 0.23, "rev-vdW-DF2": 0.0, "PBE0-D3(BJ)": -0.11}, {"member": "Si–O", "r²SCAN+rVV10": -0.19, "r²SCAN": 0.15, "rev-vdW-DF2": -0.04, "PBE0-D3(BJ)": -0.22}], "agreement": {"margin": 0.1, "all methods": {"on_each_member's_sign": {"agree": 0, "disagree": 2, "too_close_to_tell": 1}, "on_each_pair's_order": {"agree": 2, "disagree": 0, "too_close_to_tell": 1}}, "r²SCAN against r²SCAN+rVV10": {"on_each_member's_sign": {"agree": 0, "disagree": 1, "too_close_to_tell": 2}, "on_each_pair's_order": {"agree": 2, "disagree": 0, "too_close_to_tell": 1}, "mean_difference": 0.33, "mean_absolute_difference_as_percent_of_the_mean_size": 170.7, "mean_absolute_difference_in_changes_between_members_as_percent_of_their_mean_size": 25.9}, "rev-vdW-DF2 against r²SCAN+rVV10": {"on_each_member's_sign": {"agree": 1, "disagree": 0, "too_close_to_tell": 2}, "on_each_pair's_order": {"agree": 2, "disagree": 0, "too_close_to_tell": 1}, "mean_difference": 0.11, "mean_absolute_difference_as_percent_of_the_mean_size": 56.9, "mean_absolute_difference_in_changes_between_members_as_percent_of_their_mean_size": 33.3}, "PBE0-D3(BJ) against r²SCAN+rVV10": {"on_each_member's_sign": {"agree": 2, "disagree": 0, "too_close_to_tell": 1}, "on_each_pair's_order": {"agree": 3, "disagree": 0}, "mean_difference": -0.0367, "mean_absolute_difference_as_percent_of_the_mean_size": 19.0, "mean_absolute_difference_in_changes_between_members_as_percent_of_their_mean_size": 7.4}}}, {"quantity": "a typical top over the free gas, in eV", "methods_and_checks": ["Plane-wave PAW DFT in VASP 6.6.1, at Γ, in periodic amorphous cells with no surface, which a learned potential quenched or annealed and DFT relaxed. The learned potential PET-MAD searched the bonds, and r²SCAN+rVV10 repeated a few. The other methods are single points at its structures. A molecule H–Y splits across a bond M–X, to give M–Y and X–H. It reacts, with no second one to help it, and energies have no zero-point term. A top is a path's highest saddle, and its barrier counts from the lowest minimum found before it, inside the film. A lowest value is among the few bonds that DFT repeated, and a typical one is a mean over about three near the potential's median. Energies over the free gas include the strain of making room in a cell of fixed volume, which a surface would spare, and which can outweigh the bonds' own energies in a dense film or for a large molecule. At a metal, Y usually ends among several cations, of which M is only one and needn't be the nearest, so a film's different bonds can give much the same products. In a silicate X may have no second Si, so that the reaction there cuts no bridge between two Si. These reactions missed our thin check against measurements: the lowest energies of reaction were about 1.1 eV (530%) too low, the measured ones lay between our lowest and typical ones, and one of three orders was wrong. In small molecules all four functionals put such tops about 0.2 eV (15%) under CCSD(T)'s, so their agreement doesn't bound the error. A typical value is also unsure by about 0.2 eV (11 to 27%), from the choice of bonds. In films with a metal, a harder search moved values by up to 0.4 eV (about half their size), and a large molecule's typical ones by far more."], "members": [{"member": "B–O", "note": "It's over 3 bonds. M and X stay bonded at 1 of them. A doubt at one of them: The path's stretches weren't all joined by saddles' own descents, so it may have a further hump.", "r²SCAN+rVV10": 1.4, "r²SCAN": 1.75, "rev-vdW-DF2": 1.49, "PBE0-D3(BJ)": 1.5}, {"member": "P–O", "note": "It's over 3 bonds.", "r²SCAN+rVV10": 1.87, "r²SCAN": 2.22, "rev-vdW-DF2": 1.78, "PBE0-D3(BJ)": 1.94}, {"member": "Si–O", "note": "It's over 3 bonds. M and X stay bonded at 1 of them.", "r²SCAN+rVV10": 1.69, "r²SCAN": 2.04, "rev-vdW-DF2": 1.72, "PBE0-D3(BJ)": 1.72}], "agreement": {"margin": 0.1, "all methods": {"on_each_member's_sign": {"agree": 3, "disagree": 0}, "on_each_pair's_order": {"agree": 2, "disagree": 0, "too_close_to_tell": 1}}, "r²SCAN against r²SCAN+rVV10": {"on_each_member's_sign": {"agree": 3, "disagree": 0}, "on_each_pair's_order": {"agree": 3, "disagree": 0}, "mean_difference": 0.35, "mean_absolute_difference_as_percent_of_the_mean_size": 21.2, "mean_absolute_difference_in_changes_between_members_as_percent_of_their_mean_size": 0.0}, "rev-vdW-DF2 against r²SCAN+rVV10": {"on_each_member's_sign": {"agree": 3, "disagree": 0}, "on_each_pair's_order": {"agree": 2, "disagree": 0, "too_close_to_tell": 1}, "mean_difference": 0.01, "mean_absolute_difference_as_percent_of_the_mean_size": 4.2, "mean_absolute_difference_in_changes_between_members_as_percent_of_their_mean_size": 38.3}, "PBE0-D3(BJ) against r²SCAN+rVV10": {"on_each_member's_sign": {"agree": 3, "disagree": 0}, "on_each_pair's_order": {"agree": 3, "disagree": 0}, "mean_difference": 0.0667, "mean_absolute_difference_as_percent_of_the_mean_size": 4.0, "mean_absolute_difference_in_changes_between_members_as_percent_of_their_mean_size": 14.9}}}, {"quantity": "a typical barrier, in eV", "methods_and_checks": ["Plane-wave PAW DFT in VASP 6.6.1, at Γ, in periodic amorphous cells with no surface, which a learned potential quenched or annealed and DFT relaxed. The learned potential PET-MAD searched the bonds, and r²SCAN+rVV10 repeated a few. The other methods are single points at its structures. A molecule H–Y splits across a bond M–X, to give M–Y and X–H. It reacts, with no second one to help it, and energies have no zero-point term. A top is a path's highest saddle, and its barrier counts from the lowest minimum found before it, inside the film. A lowest value is among the few bonds that DFT repeated, and a typical one is a mean over about three near the potential's median. Energies over the free gas include the strain of making room in a cell of fixed volume, which a surface would spare, and which can outweigh the bonds' own energies in a dense film or for a large molecule. At a metal, Y usually ends among several cations, of which M is only one and needn't be the nearest, so a film's different bonds can give much the same products. In a silicate X may have no second Si, so that the reaction there cuts no bridge between two Si. These reactions missed our thin check against measurements: the lowest energies of reaction were about 1.1 eV (530%) too low, the measured ones lay between our lowest and typical ones, and one of three orders was wrong. In small molecules all four functionals put such tops about 0.2 eV (15%) under CCSD(T)'s, so their agreement doesn't bound the error. A typical value is also unsure by about 0.2 eV (11 to 27%), from the choice of bonds. In films with a metal, a harder search moved values by up to 0.4 eV (about half their size), and a large molecule's typical ones by far more."], "members": [{"member": "B–O", "note": "It's over 3 bonds. M and X stay bonded at 1 of them. A doubt at one of them: The path's stretches weren't all joined by saddles' own descents, so it may have a further hump.", "r²SCAN+rVV10": 1.41, "r²SCAN": 1.43, "rev-vdW-DF2": 1.39, "PBE0-D3(BJ)": 1.49}, {"member": "P–O", "note": "It's over 3 bonds.", "r²SCAN+rVV10": 2.09, "r²SCAN": 2.11, "rev-vdW-DF2": 1.9, "PBE0-D3(BJ)": 2.15}, {"member": "Si–O", "note": "It's over 3 bonds. M and X stay bonded at 1 of them.", "r²SCAN+rVV10": 2.02, "r²SCAN": 2.06, "rev-vdW-DF2": 1.96, "PBE0-D3(BJ)": 2.05}], "agreement": {"margin": 0.1, "all methods": {"on_each_member's_sign": {"agree": 3, "disagree": 0}, "on_each_pair's_order": {"agree": 2, "disagree": 0, "too_close_to_tell": 1}}, "r²SCAN against r²SCAN+rVV10": {"on_each_member's_sign": {"agree": 3, "disagree": 0}, "on_each_pair's_order": {"agree": 2, "disagree": 0, "too_close_to_tell": 1}, "mean_difference": 0.0267, "mean_absolute_difference_as_percent_of_the_mean_size": 1.4, "mean_absolute_difference_in_changes_between_members_as_percent_of_their_mean_size": 2.9}, "rev-vdW-DF2 against r²SCAN+rVV10": {"on_each_member's_sign": {"agree": 3, "disagree": 0}, "on_each_pair's_order": {"agree": 2, "disagree": 0, "too_close_to_tell": 1}, "mean_difference": -0.09, "mean_absolute_difference_as_percent_of_the_mean_size": 4.9, "mean_absolute_difference_in_changes_between_members_as_percent_of_their_mean_size": 25.0}, "PBE0-D3(BJ) against r²SCAN+rVV10": {"on_each_member's_sign": {"agree": 3, "disagree": 0}, "on_each_pair's_order": {"agree": 2, "disagree": 0, "too_close_to_tell": 1}, "mean_difference": 0.0567, "mean_absolute_difference_as_percent_of_the_mean_size": 3.1, "mean_absolute_difference_in_changes_between_members_as_percent_of_their_mean_size": 7.4}}}, {"quantity": "a typical energy of reaction, in eV", "methods_and_checks": ["Plane-wave PAW DFT in VASP 6.6.1, at Γ, in periodic amorphous cells with no surface, which a learned potential quenched or annealed and DFT relaxed. The learned potential PET-MAD searched the bonds, and r²SCAN+rVV10 repeated a few. The other methods are single points at its structures. A molecule H–Y splits across a bond M–X, to give M–Y and X–H. It reacts, with no second one to help it, and energies have no zero-point term. A top is a path's highest saddle, and its barrier counts from the lowest minimum found before it, inside the film. A lowest value is among the few bonds that DFT repeated, and a typical one is a mean over about three near the potential's median. Energies over the free gas include the strain of making room in a cell of fixed volume, which a surface would spare, and which can outweigh the bonds' own energies in a dense film or for a large molecule. At a metal, Y usually ends among several cations, of which M is only one and needn't be the nearest, so a film's different bonds can give much the same products. In a silicate X may have no second Si, so that the reaction there cuts no bridge between two Si. These reactions missed our thin check against measurements: the lowest energies of reaction were about 1.1 eV (530%) too low, the measured ones lay between our lowest and typical ones, and one of three orders was wrong. In small molecules all four functionals put such tops about 0.2 eV (15%) under CCSD(T)'s, so their agreement doesn't bound the error. A typical value is also unsure by about 0.2 eV (11 to 27%), from the choice of bonds. In films with a metal, a harder search moved values by up to 0.4 eV (about half their size), and a large molecule's typical ones by far more."], "members": [{"member": "B–O", "note": "It's over 3 bonds. M and X stay bonded at 1 of them.", "r²SCAN+rVV10": 0.68, "r²SCAN": 1.02, "rev-vdW-DF2": 0.78, "PBE0-D3(BJ)": 0.7}, {"member": "P–O", "note": "It's over 3 bonds. A doubt at one of them: The film itself may have settled lower in the products, which DFT couldn't measure.", "r²SCAN+rVV10": 0.29, "r²SCAN": 0.62, "rev-vdW-DF2": 0.3, "PBE0-D3(BJ)": 0.3}, {"member": "Si–O", "note": "It's over 3 bonds. M and X stay bonded at 1 of them.", "r²SCAN+rVV10": 1.11, "r²SCAN": 1.46, "rev-vdW-DF2": 1.09, "PBE0-D3(BJ)": 1.1}], "agreement": {"margin": 0.1, "all methods": {"on_each_member's_sign": {"agree": 3, "disagree": 0}, "on_each_pair's_order": {"agree": 3, "disagree": 0}}, "r²SCAN against r²SCAN+rVV10": {"on_each_member's_sign": {"agree": 3, "disagree": 0}, "on_each_pair's_order": {"agree": 3, "disagree": 0}, "mean_difference": 0.34, "mean_absolute_difference_as_percent_of_the_mean_size": 49.0, "mean_absolute_difference_in_changes_between_members_as_percent_of_their_mean_size": 2.4}, "rev-vdW-DF2 against r²SCAN+rVV10": {"on_each_member's_sign": {"agree": 3, "disagree": 0}, "on_each_pair's_order": {"agree": 3, "disagree": 0}, "mean_difference": 0.03, "mean_absolute_difference_as_percent_of_the_mean_size": 6.3, "mean_absolute_difference_in_changes_between_members_as_percent_of_their_mean_size": 14.6}, "PBE0-D3(BJ) against r²SCAN+rVV10": {"on_each_member's_sign": {"agree": 3, "disagree": 0}, "on_each_pair's_order": {"agree": 3, "disagree": 0}, "mean_difference": 0.00667, "mean_absolute_difference_as_percent_of_the_mean_size": 1.9, "mean_absolute_difference_in_changes_between_members_as_percent_of_their_mean_size": 3.7}}}]}